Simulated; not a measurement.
{"formula": "MgNiFe4O8", "space_group": "C2/m", "property": "a calculation that gave no result", "of": {"calculation": "magnetocrystalline anisotropy", "settings": {"functional": "r2SCAN", "self-consistent": false}}, "method": {"name": "magnetocrystalline anisotropy, for the crystal as relaxed in r²SCAN+U (U = 2.4 eV on Ni and 2.5 eV on Fe)", "program": "dft"}, "notes": ["The remaining notes are on the crystal's structure and ground state.", "In our tests on oxides, the gap in r²SCAN with a U missed measured ones by 0.5 eV on average, and was about as often too wide as too narrow.", "r²SCAN+U can choose the wrong magnetic order, or give one to a crystal that really has none."], "structure": {"cell": {"a": 10.187, "b": 5.934, "c": 5.905, "beta": 124.88}, "sites": [["Mg", "2a", 0, 0, 0], ["Ni", "2c", 0, 0, 0.5], ["Fe", "4f", 0.25, 0.25, 0.5], ["Fe", "4i", 0.3799, 0, 0.1308], ["O", "4i", 0.2472, 0, 0.2627], ["O", "4i", 0.2486, 0, 0.7366], ["O", "8j", 0.0107, 0.2413, 0.2612]], "relaxed_in": "r²SCAN+U (U = 2.4 eV on Ni and 2.5 eV on Fe)", "starting_structure": "a calculated one from the Materials Project"}, "ground_state": {"method": "r²SCAN+U", "program": "dft", "energy_above_hull_meV_per_atom": 1, "magnetic_order": "ferrimagnetic"}, "notes_on_the_results": {"notes": ["The anisotropy is not settled, since the spins' response to spin–orbit coupling comes out unstable. An unstable response may be the method's fault, or the calculated collinear order may be no minimum."]}, "run_times": {"this_calculation": ["r²SCAN single point with force-theorem magnetic anisotropy, stopped by an error, 3 runs (14 atoms, 4×4×4 k-mesh, spin-polarised): 23 to 37 s each on 16 vCPUs (AMD EPYC), summing to 89 s."]}}